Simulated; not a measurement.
{"material": "amorphous SiO₂/largely crystalline HfO₂ with an oxide layer of 75% Sc and 25% Mg", "family": "dipole layers between amorphous silica and largely crystalline hafnia", "design": {"dopant": "Mg", "codopant": "Sc", "share": 75}, "added_cations_1e14_per_cm2": {"Mg": 1.81, "Sc": 5.44}, "method": "Learned potentials made this structure. NEP89 quenched the two films, and PET-MAD relaxed them, and then, with every mass set to 25 u, melted the middle of the stack at 5000 K, held it at 3200 K for 4.5 ps, cooled it to 1400 K in 9 ps and then to 100 K, and relaxed it. r²SCAN at 500 eV (PAW, Γ point, dipole correction) then relaxed it for up to 12 steps, towards 0.12 eV/Å. Atoms tagged 0 stayed where the potentials put them, and those tagged 2 moved as one body. The undoped stacks' and crystalline oxides' values were calculated beforehand in the DFT code, with the same PAW files. A threshold shift is the vacuum step of a blank, which is the same stack with a layer of HfO₂, less this stack's.", "check_against_measurements": "This method missed its check: for six elements, differences between mean shifts were 0.32 V off, where 0.25 was allowed and predicting no change gives 0.44. That supports a large change's direction, and not its size. The other quantities are unchecked. Measured with Sc alone, in other stacks: −0.05 V for a whole film of its oxide, with fixed charge taken out (Adachi et al., ECS Transactions 11(4), 157, 2007).", "limits": "There is no silicon channel, gate metal or fixed charge, and the layer was put at the interface by hand. The potentials have no explicit long-range electrostatics. PET-MAD's energies favour large dipoles more than r²SCAN's do, so it probably exaggerates differences between layers. The slab's free faces can set its gap. The melt's height is fixed by an assumed volume for each oxide, which the added thickness mostly repeats.", "note": "This is one small glass. Its step scatters from glass to glass by 0.6 to 1.2 V, depending on the layer, so only the mean of many is a prediction. A state's shares are as the DFT code divides it among the atoms, and another division would give other shares.", "zero_of_the_shifts": "The blank only adds HfO₂ to HfO₂, which should shift nothing, yet its vacuum step lies 0.26 ± 0.05 V from that of the stack with no layer, for an unknown cause. So the zero of these shifts is unsure by about that much, and those from the blank were mostly more negative than the measured ones. This layer's mean shift is negative from the blank and positive from the stack with no layer, so the calculation doesn't show which way it moves a threshold.", "threshold_shift_of_all_cells_V": {"mean": -0.183, "standard_error": 0.07, "cells": 128, "mean_from_the_stack_with_no_layer": 0.082}, "r2SCAN": {"vacuum_step_hafnia_less_silica_eV": -2.19, "slab_gap_eV": 3.165, "highest_filled_state_shares": {"O": 0.95, "Si": 0.04, "Hf": 0.0, "Sc": 0.0, "Mg": 0.01}, "lowest_empty_state_shares": {"O": 0.46, "Si": 0.0, "Hf": 0.54, "Sc": 0.01, "Mg": 0.0}, "threshold_shift_V": 0.894, "largest_force_left_eV_per_angstrom": 0.093, "dopants": {"Mg": {"effective_coordination_number": 4.27, "oxygen_bond_angstrom": 2.029, "share_of_its_oxygens_on_Si": 0.7, "share_of_its_oxygens_on_Hf": 0.4}, "Sc": {"effective_coordination_number": 5.0, "oxygen_bond_angstrom": 2.075, "share_of_its_oxygens_on_Si": 0.33, "share_of_its_oxygens_on_Hf": 0.83}}, "Si_O_Si_bridges": 40, "oxygens_on_one_Si": 16, "O_O_bonds": 0}, "structure_from_the_learned_potentials": {"cell_angstrom": [10.5, 10.5, 29.0], "elements": "O O Si O O O O Si O O O Si O O O Si O Si Si O O O O O O O Si O Si Si O O O Si O O Si O Si O Si O O O O Si O O Si O Si O O O O Si O O Si O O Si Si O O Si Si O Si Si O O O O Hf O O O O O O O O O Hf Hf O Hf Hf O O Hf O Hf O O O Hf O Hf Hf O O O O O O Hf Hf O O O Hf Hf O O Hf O Hf O O Hf O O O Hf O O O O Hf Hf O Hf O O O Hf O O O O Hf Hf O O O Sc O O Sc O Sc O Mg O Mg O Sc O Sc O Sc", "tags": "1000100110000110010010110010011010101111100110011111001110000100111100112212111222122212111221121121212122212211121212112222122111122211211121211111111111111111111", "positions_angstrom": [[6.428, 9.025, 10.151], [10.329, 9.98, 5.709], [3.38, 1.358, 6.412], [6.757, 5.049, 8.606], [0.529, 9.164, 10.319], [6.169, 8.656, 5.908], [4.841, 9.188, 8.091], [3.632, 8.754, 12.313], [3.026, 5.43, 11.231], [3.032, 5.545, 5.484], [8.821, 7.913, 5.785], [7.364, 7.682, 6.452], [7.902, 3.769, 6.637], [8.639, 7.467, 10.401], [2.933, 2.222, 10.555], [0.332, 0.782, 6.527], [10.494, 8.426, 7.817], [4.061, 2.09, 9.472], [10.331, 9.633, 8.906], [9.469, 2.91, 8.633], [8.85, 4.888, 10.361], [4.723, 3.605, 9.233], [5.588, 5.716, 10.711], [5.141, 0.847, 9.78], [10.488, 4.592, 6.929], [1.016, 7.548, 5.518], [9.958, 3.83, 9.874], [3.54, 8.05, 6.146], [9.413, 3.357, 7.072], [4.405, 5.793, 11.849], [0.49, 0.447, 12.12], [0.295, 0.471, 8.131], [0.107, 2.959, 11.11], [10.304, 8.426, 6.187], [4.336, 7.29, 12.561], [1.853, 0.997, 6.091], [2.445, 5.926, 15.962], [5.057, 4.885, 13.049], [5.562, 2.012, 14.163], [8.049, 3.804, 12.866], [10.071, 1.75, 12.128], [9.912, 2.078, 6.205], [6.963, 6.157, 6.148], [6.751, 3.257, 10.67], [0.837, 4.613, 9.418], [3.625, 4.202, 6.25], [1.872, 6.428, 7.649], [1.974, 8.759, 12.562], [7.791, 8.495, 9.479], [3.934, 9.26, 10.797], [5.957, 4.411, 9.84], [1.154, 6.347, 15.093], [3.558, 1.579, 8.019], [3.666, 2.724, 5.56], [6.431, 1.724, 12.86], [5.047, 9.732, 9.657], [4.206, 9.426, 13.679], [4.324, 0.111, 5.945], [2.386, 6.914, 6.165], [5.187, 4.408, 6.617], [7.48, 7.823, 8.052], [8.833, 6.189, 11.385], [4.714, 9.126, 6.49], [2.556, 3.998, 7.473], [10.004, 8.675, 13.052], [7.432, 2.595, 11.95], [0.546, 9.333, 11.94], [4.046, 2.131, 13.704], [6.7, 4.818, 6.994], [1.29, 4.928, 7.885], [7.651, 6.477, 12.521], [8.753, 9.786, 9.249], [6.389, 5.81, 23.452], [1.139, 8.564, 21.691], [0.36, 1.338, 19.586], [1.13, 5.836, 21.5], [1.851, 5.529, 17.492], [1.472, 9.261, 16.305], [7.032, 9.066, 14.622], [4.642, 8.566, 21.68], [4.641, 0.591, 21.495], [6.389, 0.56, 23.447], [9.848, 10.055, 19.857], [2.886, 5.811, 23.446], [9.891, 9.684, 21.989], [8.137, 1.847, 23.084], [2.833, 4.65, 19.78], [8.137, 7.096, 23.082], [1.452, 6.284, 19.405], [6.816, 1.285, 17.857], [6.105, 3.353, 15.042], [4.639, 1.848, 23.078], [4.637, 3.314, 21.689], [4.747, 8.76, 18.745], [4.761, 4.126, 17.94], [9.888, 8.248, 23.516], [1.528, 1.392, 15.375], [7.889, 0.262, 19.284], [6.386, 8.251, 23.504], [4.789, 5.552, 19.384], [4.638, 7.101, 23.073], [3.637, 2.007, 16.765], [6.386, 3.001, 23.513], [6.485, 4.484, 19.896], [1.134, 3.312, 21.689], [9.886, 5.807, 23.452], [8.145, 8.561, 21.691], [8.402, 7.666, 14.137], [9.884, 4.43, 21.982], [9.885, 2.999, 23.509], [8.79, 5.668, 14.733], [10.136, 4.685, 19.868], [6.783, 4.997, 13.962], [2.885, 4.432, 21.982], [3.59, 7.042, 15.822], [2.892, 8.25, 23.503], [2.258, 0.436, 17.162], [9.892, 0.558, 23.461], [7.178, 10.323, 16.214], [3.209, 7.265, 19.367], [2.886, 3.0, 23.509], [2.892, 9.683, 21.978], [8.144, 0.585, 21.504], [4.64, 5.836, 21.496], [3.078, 4.439, 15.724], [1.137, 1.847, 23.081], [2.893, 0.559, 23.446], [9.58, 7.923, 15.754], [5.286, 9.131, 16.807], [10.036, 2.35, 13.615], [2.525, 2.919, 14.567], [6.388, 4.432, 21.983], [8.135, 3.307, 21.689], [1.135, 7.098, 23.08], [8.217, 9.498, 17.791], [0.068, 7.231, 18.342], [8.136, 5.835, 21.5], [8.382, 4.111, 19.237], [1.928, 2.09, 18.702], [3.149, 9.992, 18.694], [1.134, 0.589, 21.5], [6.246, 9.728, 19.819], [6.395, 9.683, 21.978], [5.051, 8.171, 15.023], [9.033, 2.138, 19.292], [6.431, 6.718, 14.89], [8.584, 1.53, 11.53], [10.249, 4.495, 13.653], [8.496, 4.752, 17.47], [5.72, 7.038, 18.644], [5.539, 2.543, 16.925], [0.096, 3.913, 15.697], [9.91, 5.751, 16.456], [10.158, 5.973, 12.262], [2.106, 3.801, 11.208], [0.26, 0.569, 17.698], [0.941, 8.285, 14.655], [8.731, 0.664, 15.537], [2.835, 3.645, 17.853], [5.727, 0.981, 15.389], [10.223, 8.97, 17.434], [1.635, 3.866, 13.163], [10.149, 1.947, 15.613]]}, "structure_after_r2SCAN": {"cell_angstrom": [10.5, 10.5, 29.0], "elements": "O O Si O O O O Si O O O Si O O O Si O Si Si O O O O O O O Si O Si Si O O O Si O O Si O Si O Si O O O O Si O O Si O Si O O O O Si O O Si O O Si Si O O Si Si O Si Si O O O O Hf O O O O O O O O O Hf Hf O Hf Hf O O Hf O Hf O O O Hf O Hf Hf O O O O O O Hf Hf O O O Hf Hf O O Hf O Hf O O Hf O O O Hf O O O O Hf Hf O Hf O O O Hf O O O O Hf Hf O O O Sc O O Sc O Sc O Mg O Mg O Sc O Sc O Sc", "tags": "1000100110000110010010110010011010101111100110011111001110000100111100112212111222122212111221121121212122212211121212112222122111122211211121211111111111111111111", "positions_angstrom": [[6.438, 9.049, 10.149], [10.329, 9.98, 5.709], [3.38, 1.358, 6.412], [6.757, 5.049, 8.606], [0.567, 9.188, 10.293], [6.169, 8.656, 5.908], [4.841, 9.188, 8.091], [3.663, 8.842, 12.264], [3.047, 5.518, 11.235], [3.032, 5.545, 5.484], [8.821, 7.913, 5.785], [7.364, 7.682, 6.452], [7.902, 3.769, 6.637], [8.679, 7.51, 10.351], [2.94, 2.252, 10.556], [0.332, 0.782, 6.527], [10.494, 8.426, 7.817], [4.062, 2.093, 9.468], [10.331, 9.633, 8.906], [9.469, 2.91, 8.633], [8.864, 4.918, 10.321], [4.723, 3.605, 9.233], [5.596, 5.753, 10.68], [5.164, 0.871, 9.761], [10.488, 4.592, 6.929], [1.016, 7.548, 5.518], [9.969, 3.852, 9.853], [3.54, 8.05, 6.146], [9.413, 3.357, 7.072], [4.435, 5.879, 11.83], [0.555, 0.511, 12.078], [0.295, 0.471, 8.131], [0.139, 3.017, 11.094], [10.304, 8.426, 6.187], [4.379, 7.388, 12.536], [1.853, 0.997, 6.091], [2.506, 6.064, 15.818], [5.102, 5.002, 13.04], [5.609, 2.11, 14.088], [8.101, 3.866, 12.828], [10.126, 1.806, 12.106], [9.912, 2.078, 6.205], [6.963, 6.157, 6.148], [6.761, 3.291, 10.67], [0.851, 4.634, 9.416], [3.625, 4.202, 6.25], [1.872, 6.428, 7.649], [2.01, 8.832, 12.546], [7.795, 8.524, 9.457], [3.925, 9.301, 10.739], [5.95, 4.426, 9.834], [1.204, 6.464, 14.96], [3.558, 1.579, 8.019], [3.666, 2.724, 5.56], [6.523, 1.749, 12.843], [5.065, 9.759, 9.63], [4.261, 9.568, 13.587], [4.324, 0.111, 5.945], [2.386, 6.914, 6.165], [5.187, 4.408, 6.617], [7.48, 7.823, 8.052], [8.878, 6.235, 11.32], [4.714, 9.126, 6.49], [2.556, 3.998, 7.473], [10.03, 8.755, 12.977], [7.492, 2.641, 11.925], [0.591, 9.4, 11.896], [4.116, 2.259, 13.578], [6.7, 4.818, 6.994], [1.29, 4.928, 7.885], [7.699, 6.536, 12.453], [8.756, 9.815, 9.238], [6.468, 6.052, 23.291], [1.218, 8.806, 21.531], [0.42, 1.537, 19.42], [1.21, 6.079, 21.339], [1.92, 5.706, 17.353], [1.55, 9.397, 16.206], [7.086, 9.198, 14.53], [4.722, 8.808, 21.519], [4.721, 0.833, 21.334], [6.469, 0.802, 23.287], [9.928, 10.264, 19.71], [2.966, 6.054, 23.285], [9.971, 9.926, 21.828], [8.217, 2.089, 22.924], [2.908, 4.848, 19.634], [8.217, 7.338, 22.921], [1.534, 6.478, 19.25], [6.882, 1.47, 17.746], [6.163, 3.454, 14.948], [4.718, 2.091, 22.918], [4.717, 3.557, 21.528], [4.812, 8.947, 18.626], [4.824, 4.328, 17.785], [9.968, 8.491, 23.356], [1.609, 1.494, 15.26], [7.958, 0.454, 19.127], [6.466, 8.494, 23.343], [4.866, 5.752, 19.214], [4.718, 7.343, 22.912], [3.694, 2.181, 16.643], [6.466, 3.244, 23.352], [6.553, 4.701, 19.746], [1.214, 3.554, 21.528], [9.965, 6.049, 23.291], [8.224, 8.803, 21.53], [8.445, 7.767, 14.058], [9.964, 4.673, 21.821], [9.965, 3.242, 23.348], [8.865, 5.78, 14.651], [10.213, 4.903, 19.703], [6.852, 5.11, 13.899], [2.965, 4.674, 21.821], [3.646, 7.181, 15.686], [2.972, 8.493, 23.342], [2.34, 0.59, 17.035], [9.972, 0.801, 23.3], [7.225, 10.468, 16.09], [3.289, 7.458, 19.21], [2.966, 3.243, 23.348], [2.971, 9.926, 21.817], [8.224, 0.828, 21.343], [4.719, 6.078, 21.335], [3.128, 4.576, 15.596], [1.216, 2.09, 22.92], [2.973, 0.802, 23.285], [9.645, 8.061, 15.65], [5.306, 9.287, 16.689], [10.112, 2.424, 13.58], [2.601, 3.025, 14.466], [6.468, 4.675, 21.822], [8.215, 3.55, 21.528], [1.215, 7.34, 22.92], [8.285, 9.674, 17.663], [0.136, 7.404, 18.207], [8.216, 6.078, 21.339], [8.452, 4.316, 19.101], [1.971, 2.282, 18.53], [3.191, 10.182, 18.628], [1.214, 0.831, 21.339], [6.323, 9.929, 19.676], [6.475, 9.926, 21.817], [5.125, 8.297, 14.902], [9.113, 2.348, 19.121], [6.52, 6.847, 14.819], [8.644, 1.58, 11.5], [10.306, 4.569, 13.572], [8.531, 4.912, 17.329], [5.814, 7.246, 18.511], [5.597, 2.71, 16.824], [0.182, 4.024, 15.639], [9.986, 5.893, 16.346], [10.209, 6.033, 12.183], [2.136, 3.882, 11.128], [0.326, 0.74, 17.539], [1.006, 8.4, 14.563], [8.757, 0.853, 15.441], [2.895, 3.831, 17.706], [5.732, 1.1, 15.334], [10.278, 9.129, 17.294], [1.686, 3.96, 13.086], [10.241, 2.058, 15.591]]}, "run_times": ["melt and quench of 2 cells with the learned potential PET-MAD, 64 runs (163 atoms): 2,967 to 6,470 s each on 4 vCPUs (AMD EPYC, Intel Xeon).", "r²SCAN relaxation, 128 runs (163 atoms): 99 to 826 s each on 16 vCPUs (AMD EPYC, Intel Xeon).", "HSE06 single point, 4 runs (163 atoms): 669 to 952 s each on 16 vCPUs (Intel Xeon)."]}